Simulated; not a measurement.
{"formula": "Mg2Zn", "space_group": "P6_222", "property": "relaxed structure and formation energy", "method": {"name": "r²SCAN", "program": "dft", "known_error": "On alloys and other crystals with few anions or none in our tests, it missed measured formation enthalpies by 0.05 eV per atom and volumes by 1.5% on average. Its competing phases and elements may have used any of our builds. Put on one zero, their energies agreed within 0.13 meV per atom in nine of ten, but about one magnetic run in fifty ended in another state."}, "notes": ["A learned potential took the relaxation's first steps, and DFT finished it. No distortion of lower symmetry was looked for, except any that an order of spins or orbitals brings, so the crystal may be unstable against one.", "The hull is built from a list of measured and predicted phases of these elements, in the same method. Most of those were relaxed by a learned potential and then loosely by DFT, which in a few left the potential's cell as it was.", "The states at the Fermi level are averaged over about 0.1 eV.", "A label such as Mg1 counts that element's sites, in the structure's order.", "The formation energy is relative to hcp Mg and hcp Zn."], "values": {"formation_energy_eV_per_atom": -0.075, "energy_above_hull_meV_per_atom": 7, "cohesive_energy_eV_per_atom": 1.71, "band_gap_eV": 0.0, "states_at_fermi_level_per_eV_per_atom": 0.38, "unenhanced_sommerfeld_coefficient_mJ_per_K2_per_mol_of_atoms": 0.89, "density_g_per_cm3": 3.24, "volume_Å3_per_atom": 19.47, "magnetic_order": "none", "dimensions_of_bonding": 3, "is_polar": false, "nearest_neighbours_Å": {"Zn–Zn": 2.69, "Mg–Zn": 2.8}, "neighbours": {"Mg1": "4 Zn at 2.80 Å and 11 Mg at 3.08 to 3.49 Å", "Mg2": "4 Zn at 2.80 Å and 11 Mg at 3.10 to 3.49 Å", "Zn1": "2 Zn at 2.69 Å and 8 Mg at 2.80 Å", "Zn2": "2 Zn at 2.69 Å and 8 Mg at 2.80 Å"}, "lowest_mixture_of_other_formulas": [{"formula": "MgZn2", "space_group": "P6_3/mmc", "share_of_atoms": 0.5, "formation_energy_eV_per_atom": -0.165, "structure_is_from": "the Materials Project"}, {"formula": "Mg", "share_of_atoms": 0.5}], "energy_above_that_mixture_meV_per_atom": 7}, "structure": {"cell": {"a": 5.381, "c": 13.979}, "sites": [["Mg", "6f", 0.5, 0, 0.11], ["Mg", "6i", 0.167, 0.334, 0], ["Zn", "3b", 0, 0, 0.5], ["Zn", "3d", 0.5, 0, 0.5]], "relaxed_in": "r²SCAN", "before_relaxation": {"source": "a calculated one from the Open Quantum Materials Database", "space_group": "P6_222", "cell": {"a": 5.408, "c": 14.007}, "sites": [["Mg", "6f", 0.5, 0, 0.109], ["Mg", "6i", 0.1681, 0.3362, 0], ["Zn", "3b", 0, 0, 0.5], ["Zn", "3d", 0.5, 0, 0.5]]}}, "notes_on_the_results": {"notes": ["Another structure of this formula, one from Alexandria in space group Ibam, lies 2 meV per atom below the crystal, which counts as a tie, and has nearly the same volume.", "No lower state came from starting with parallel spins."]}, "run_times": {"relaxation_and_ground_state": ["The learned potential PET-MAD, first guess at the structure, which DFT may not use (18 atoms): 19 s on 4 vCPUs (Intel Xeon).", "r²SCAN single point, 3 runs (18 atoms): from 23 s (147 k-points, light settings) to 42 s (324 k-points) on 4 vCPUs (Intel Xeon), summing to 1.7 min.", "r²SCAN single point, 2 runs (18 atoms, 147 k-points, spin-polarised, light settings): 6 to 11 s each on 16 vCPUs.", "r²SCAN relaxation, 2 runs (18 atoms, 5 steps): 18 s (147 k-points) and 28 s (324 k-points) on 16 vCPUs (Intel Xeon).", "r²SCAN single point with band energies (18 atoms, 192 k-points, bands at 71 k-points): 12 s on 16 vCPUs (AMD EPYC).", "Together these used 28 vCPU-minutes."]}}